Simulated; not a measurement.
{"formula": "Ag2GaAlSe4", "space_group": "I-4", "property": "point defect", "of": {"defect": "Si on Ga's site"}, "method": {"name": "DD-RSH-CAM supercell at one k-point, with the atoms held where r²SCAN+rVV10 left them after a search in PBEsol, and corrected for its size", "program": "VASP 6.6.1, with our DFT code for the band gap and the permittivities, and pydefect 0.10.1 for the correction", "known_error": "Seventeen donors' levels were 0.19 eV from measured ones on average, but the six deeper than 0.1 eV were 0.4 off and the worst 1.7."}, "notes": ["Charges from +1 to −1 were calculated, in a supercell of 48 atoms whose images lie 10.9 Å apart. There, at one mean-value k-point, away from Γ, VASP relaxed twelve defect structures with PBEsol, and then, with r²SCAN+rVV10, the best at each charge that the defect held. A relaxation stops, often at its first step in the second functional, once it is predicted to gain under 4 meV more in the first or 8 meV in the second, and that gain is counted. One that runs out of steps may have up to 50 meV left. The size correction (after Kumagai and Oba) uses a static permittivity of 9.2 to 9.4 by axis.", "Only the nearest neighbours are listed, so longer bonds may be left out.", "A shallow level's depth isn't the hybrid's own, since the model takes its mass and permittivity from the study in r²SCAN.", "The remaining notes are on the crystal's structure and ground state.", "r²SCAN+rVV10 puts Cu's and Ag's filled d levels too high, so such a compound's gap is typically 0.6 to 1.1 eV too narrow, and can close."], "structure": {"cell": {"a": 5.985, "c": 10.886}, "sites": [["Ag", "2a", 0, 0, 0], ["Ag", "2c", 0, 0.5, 0.25], ["Ga", "2b", 0, 0, 0.5], ["Al", "2d", 0, 0.5, 0.75], ["Se", "8g", 0.2163, 0.2509, 0.6259]], "relaxed_in": "r²SCAN+rVV10", "starting_structure": "a calculated one from the Open Quantum Materials Database"}, "values": {"host_band_gap_eV": 2.41, "stable_charges": [1, 0], "transition_levels": [{"charges": "+1/0", "above_valence_band_eV": 2.39, "below_conduction_band_eV": 0.02, "kind": "shallow donor"}]}, "ground_state": {"method": "r²SCAN+rVV10", "program": "our DFT code", "energy_above_hull_meV_per_atom": 1, "magnetic_order": "none"}, "notes_on_the_results": {"notes": ["VASP then ran DD-RSH-CAM on three of the defect's structures and on the perfect cell, with the atoms held. Those are the states that were stable in r²SCAN or might become so, and the hybrid hasn't tested any other charge. The valence-band top is the perfect cell's highest level, moved by r²SCAN's step from its k-point to the true top, and the gap of 2.4 eV is DD-RSH-CAM's by our DFT code. DD-RSH-CAM's share of exact exchange falls from 100% at short range to 15% at long range, which is the inverse of the crystal's electronic permittivity, and is half way between at 0.4 Å.", "As the Fermi level rises through the gap, the defect's charge goes from +1 to 0. (+1/0) is shallow: no deeper state of its electron was found, and a hydrogen-like model with a calculated band mass of 0.15 free-electron masses binds it by roughly 0.023 eV. No negative state was found to be stable in the gap (though the crossing (+1/−1) lies only 0.03 eV inside the conduction band).", "Counting from the valence-band top, the study from r²SCAN+rVV10's energies, in HSE06's gap of 1.9 eV, has (+1/0) shallow, about 0.023 eV from the conduction-band bottom by a hydrogen-like model.", "At a charge of +1, it has 4 Se at 2.30 Å, where Ga had 4 Se at 2.41 Å."]}, "run_times": {"this_property": ["Our DFT code, r²SCAN DFPT permittivity and Born charges with their ground state (8 atoms, 128 k-points, further k-points of its own for the field's response): 2.1 min on 4 vCPUs (Intel Xeon 6975P-C).", "Our DFT code, RPA@r²SCAN dielectric matrix at one q-point with its ground state (8 atoms, 4 k-points, 813 empty bands, 150 eV screening cutoff): 12 s on 16 vCPUs (AMD EPYC).", "Our DFT code, DD-RSH-CAM single point (8 atoms, 75 k-points): 53 s on 16 vCPUs (AMD EPYC).", "Our DFT code, DD-RSH-CAM's screened stand-in single point with band energies (8 atoms, 75 k-points, bands at 2 k-points): 81 s on 16 vCPUs (AMD EPYC).", "Our DFT code, r²SCAN single point, 2 runs (8 atoms): 8 s (4×4×4 k-mesh) and 15 s (200 k-points) on 4 vCPUs (AMD EPYC).", "Our DFT code, r²SCAN single point with band energies, 3 runs (8 atoms): from 9 s (4×4×4 k-mesh, bands at 3 k-points) to 21 s (4×4×4 k-mesh, bands at 62 k-points) on 4 vCPUs (AMD EPYC), summing to 40 s.", "Our DFT code, HSE06 single point with band energies (8 atoms, 75 k-points, bands at 2 k-points): 57 s on 16 vCPUs (AMD EPYC).", "Our DFT code, r²SCAN DFPT Γ-point phonons, permittivity and Born charges with their ground state (8 atoms, 128 k-points, further k-points of its own for the field's response): 78 s on 16 vCPUs (AMD EPYC).", "pydefect, finite-size charge corrections, 16 runs: 2 to 3 s each on 4 vCPUs, summing to 36 s.", "Its runs, timed or not, include those on the perfect crystal, and the semilocal search for the defect's structures."]}}